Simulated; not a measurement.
{"formula": "NpNi4Hg", "space_group": "F-43m", "property": "electric field gradients and quadrupole couplings", "method": {"name": "r²SCAN", "program": "our DFT code", "known_error": "In our tests on 74 crystals, none a known magnet or with a U, 83 quadrupole couplings lay typically 10% from the measured ones, but small ones can be far off, and in four salts with nearly degenerate d orbitals Fe's Mössbauer splittings were mostly 1.6 to 3 times too large."}, "notes": ["The gradients are for atoms at rest. Vzz is the tensor's principal value of largest size. A coupling is the size of eQVzz/h, for the isotope's tabulated quadrupole moment Q (Stone, IAEA, INDC(NDS)-0833, 2021).", "Spin–orbit coupling is left out, which can move the gradients at and beside Np and Hg. In our tests it moved some heavy elements' by next to nothing, and Bi's in Bi₂Se₃ by over half.", "The gradient at Ni is less sure than the known error says. In our repeats of gradients over 0.3 × 10²¹ V/m² that passed our other checks, our DFT code's and VASP's sizes differed by over a quarter at 17 of 48 sites of Ni and 12 of 44 of Ir, against 4% of all others.", "The gradients are those of the magnetic state, whose order, uneven filling of the orbitals or slight distortion can give a site a gradient or an asymmetry that the structure's symmetry forbids. Where it makes a site's atoms differ, the largest is given. An NQR line leaves out the hyperfine field of that order, which would split it.", "The remaining notes are on the crystal's structure and ground state.", "A partly filled 5f shell has several states in r²SCAN, and a calculation can end in one that is up to 0.1 eV per atom above the lowest, with another gap and another ranking of the magnetic orders. In our tests, r²SCAN's volumes for metals with moments on uranium, plutonium or americium ran from 6% too small to 15% too large.", "The ground state's moments on neptunium are the spins alone, without the orbital moments that spin–orbit coupling brings. The real moments on neptunium, and their order, may be quite different, and in many such metals they vanish.", "DFT can miss strong correlation in the 5f bands of neptunium, so the real states at the Fermi level may be quite different.", "r²SCAN can give a metal moments that are too large, or that the real one lacks, and can choose the wrong order."], "structure": {"cell": {"a": 7}, "sites": [["Np", "4a", 0, 0, 0], ["Ni", "16e", 0.6243, 0.6243, 0.6243], ["Hg", "4c", 0.25, 0.25, 0.25]], "relaxed_in": "r²SCAN", "starting_structure": "a calculated one from the Alexandria database"}, "values": {"sites": {"Np": {"Vzz_1e21_V_per_m2": null}, "Ni": {"Vzz_1e21_V_per_m2": -4.45, "asymmetry": 0.0, "Vzz_axis": "along ⟨111⟩", "isotope": "61Ni", "quadrupole_coupling_size_MHz": 17.4, "highest_NQR_line_MHz": 8.72}, "Hg": {"Vzz_1e21_V_per_m2": null}}}, "ground_state": {"method": "r²SCAN", "program": "our DFT code", "energy_above_hull_meV_per_atom": 0, "magnetic_order": "antiferromagnetic"}, "notes_on_the_results": {"notes": ["In 10²¹ V/m², Vzz comes out as −0.45 (asymmetry 0.00) at Np. That isn't given as a value, since the f shell may be partly filled, and this calculation can't be relied on for which of its orbitals are filled.", "In 10²¹ V/m², Vzz comes out as −0.06 (asymmetry 0.00) at Hg. That isn't given as a value, since this run lacks the harder PAW data that we use for that element.", "Among the atoms of Ni, Vzz lies along 4 different directions.", "By Löwdin's projections, Ni's d orbitals hold 8.87 electrons, and dxy + dx²−y² − (dxz + dyz)/2 − dz² is +0.08, with z along the axis of Vzz. These counts move charge from anions to cations, so they compare only between sites with like neighbours, and to about 0.03 electron. A positive imbalance makes Vzz more positive, but uneven p orbitals, which aren't counted, often outweigh it."]}, "run_times": {"this_property": ["Our DFT code, r²SCAN single point with electric field gradients, 2 runs (12 atoms, spin-polarised): 43 s (500 k-points) and 96 s (1,323 k-points) on 16 vCPUs (Intel Xeon).", "Our DFT code, r²SCAN single point (12 atoms, 512 k-points, spin-polarised): 71 s on 16 vCPUs (Intel Xeon).", "Together these used 56 vCPU-minutes."]}}